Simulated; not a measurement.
{"formula": "Ru2ZrSn", "space_group": "Fm-3m", "property": "phonon spectrum", "method": {"name": "harmonic phonons by finite displacements in r²SCAN", "program": "The DFT code for the forces and phonopy 4.13 for the interpolation, with our own scripts for the force constants and sums", "known_error": "In our tests on crystals that r²SCAN makes metals without moments, the entropy at 298 K was typically 2% from the measured one and at worst 13% too low (13 crystals), the highest optical frequency at Γ, without any longitudinal shift, typically 4% and at worst 14% (14), and the zone's boundary wasn't tested."}, "notes": ["The force constants are from frozen waves at 6 distinct wavevectors, on a superlattice that is at least 12 Å across.", "The electrons are smeared by 0.15 eV, which weakens any anomaly that comes from the Fermi surface.", "The sums over the modes are given whether or not the crystal survives to each temperature, and leave out anharmonicity, thermal expansion and the electrons' part.", "The k-points can move a metal's low modes far: in our tests a denser mesh raised one by half in one metal, and made a large imaginary one real in another.", "An instability that the Fermi surface causes between the calculated wavevectors could be missed, as could a weak one to a uniform strain.", "The Debye temperature is that of a Debye spectrum with the same mean frequency, and can lie far from the usual one, which rests on the sound waves.", "The dispersion's lines are in the reciprocal axes of the conventional cell, and run from Γ up to the wave that doubles the primitive cell. A point with * is interpolated, which is least sure for the lowest branches, and can make a real mode imaginary.", "The values leave out spin–orbit coupling."], "caution": "Some of these results are doubtful; see the notes after them.", "values": {"has_imaginary_modes": false, "highest_frequency_cm-1": 279, "optical_frequencies_at_gamma_cm-1": [186, 186, 186, 204, 204, 204, 214, 214, 214], "frequencies_at_zone_boundary_cm-1": {"L": [128, 128, 134, 134, 172, 181, 205, 205, 207, 207, 211, 222], "X": [130, 130, 133, 156, 156, 157, 157, 177, 210, 229, 229, 262]}, "dispersion_cm-1": {"(ζ, 0, 0)": {"ζ = 0": [0, 0, 0, 186, 186, 186, 204, 204, 204, 214, 214, 214], "ζ = 1/4*": [43, 43, 78, 179, 179, 184, 200, 200, 211, 217, 217, 229], "ζ = 1/2": [83, 83, 136, 161, 161, 168, 191, 191, 200, 222, 222, 270], "ζ = 3/4*": [118, 118, 143, 146, 146, 177, 177, 184, 185, 227, 227, 276], "ζ = 1": [130, 130, 133, 156, 156, 157, 157, 177, 210, 229, 229, 262]}, "(ζ, ζ, 0)": {"ζ = 0": [0, 0, 0, 186, 186, 186, 204, 204, 204, 214, 214, 214], "ζ = 1/4*": [60, 64, 102, 170, 176, 185, 198, 206, 212, 214, 217, 232], "ζ = 1/2": [101, 108, 140, 170, 172, 182, 183, 187, 206, 213, 224, 237], "ζ = 3/4*": [127, 131, 135, 159, 163, 166, 171, 174, 214, 221, 228, 247], "ζ = 1": [130, 130, 133, 156, 156, 157, 157, 177, 210, 229, 229, 262]}, "(ζ, ζ, ζ)": {"ζ = 0": [0, 0, 0, 186, 186, 186, 204, 204, 204, 214, 214, 214], "ζ = 1/8*": [41, 41, 63, 180, 184, 184, 205, 205, 211, 213, 213, 219], "ζ = 1/4*": [74, 74, 120, 172, 174, 174, 206, 206, 210, 212, 212, 234], "ζ = 3/8*": [103, 103, 156, 156, 157, 183, 200, 205, 205, 210, 210, 234], "ζ = 1/2": [128, 128, 134, 134, 172, 181, 205, 205, 207, 207, 211, 222]}}, "density_of_states": {"bin_width_cm-1": 20, "percent_of_modes": [0, 0, 1, 1, 3, 5, 12, 10, 20, 15, 17, 11, 4, 1]}, "mean_frequency_cm-1": 176, "mean_frequency_by_element_cm-1": {"Ru": 177, "Zr": 193, "Sn": 159}, "debye_temperature_of_the_mean_frequency_K": 338, "widest_gap_cm-1": 0, "zero_point_energy_meV_per_atom": 32.8, "vibrational_free_energy_meV_per_atom": {"50 K": 33, "100 K": 30, "200 K": 14, "298 K": -13, "600 K": -138, "1000 K": -364}, "vibrational_entropy_J_per_K_mol_atoms": {"50 K": 1.7, "100 K": 8.6, "200 K": 21.6, "298 K": 30.7, "600 K": 47.5, "1000 K": 60.2}, "isochoric_heat_capacity_J_per_K_mol_atoms": {"50 K": 5.0, "100 K": 15.0, "200 K": 21.7, "298 K": 23.4, "600 K": 24.6, "1000 K": 24.8}, "isochoric_specific_heat_at_298_K_J_per_g_K": 0.227, "mean_on_site_force_constant_N_per_m": {"Ru": 195, "Zr": 211, "Sn": 191}, "rms_displacement_along_one_axis_at_298_K_Å": {"Ru": 0.056, "Zr": 0.056, "Sn": 0.058}, "rms_displacement_along_one_axis_at_0_K_Å": {"Ru": 0.032, "Zr": 0.032, "Sn": 0.031}}, "structure": {"cell": {"a": 6.434}, "sites": [["Ru", "8c", 0.25, 0.25, 0.25], ["Zr", "4a", 0, 0, 0], ["Sn", "4b", 0.5, 0.5, 0.5]], "relaxed_in": "r²SCAN", "starting_structure": "a calculated one from the Open Quantum Materials Database"}, "ground_state": {"method": "r²SCAN", "program": "dft", "energy_above_hull_meV_per_atom": 0, "magnetic_order": "none"}, "notes_on_the_results": {"notes": ["The zone's boundary is listed only where a wave doubles the cell. The softest mode there has 65% of its kinetic energy on Sn and 35% on Ru, and moves the atoms mostly across the wavevector. Sn moves furthest.", "The spectrum has no gap wider than 6 cm⁻¹.", "It's calculated as a metal, without LO–TO splitting, so if the real crystal has a gap, the top of each band of modes may be too low.", "The remaining notes are on the crystal's structure and ground state.", "The ground state's bands, in r²SCAN, touch or overlap only slightly, and that functional can close a real gap.", "Spin–orbit coupling takes the ground state's density of states at the Fermi level from 0.02 to 0.07 per eV per atom."]}, "run_times": {"this_property": ["r²SCAN single point (4 atoms, 3,456 k-points): 11 s on 4 vCPUs (AMD EPYC).", "r²SCAN single point, 11 runs: from 26 s (4 atoms, 3,456 k-points) to 2.2 min (16 atoms, 864 k-points) on 16 vCPUs (AMD EPYC), summing to 14 min.", "phonopy, phonon spectrum and thermal properties from given force constants (4 atoms): 2 s on 4 vCPUs (AMD EPYC).", "phonopy, phonon density of states from given force constants (4 atoms): 3 s on 4 vCPUs (AMD EPYC).", "phonopy, phonon dispersion from given force constants (4 atoms): 2 s on 4 vCPUs (AMD EPYC).", "Together these used 3.8 vCPU-hours."]}}